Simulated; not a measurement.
{"material": "amorphous Sb₃₈As₁₅Se₄₇", "family": "selector and phase-change alloys", "design": {"base": "Se", "second": "As", "second_percent": 15, "third": "Sb", "third_percent": 38, "fourth": null, "fourth_percent": 0}, "nominal_atomic_percent": {"As": 15.0, "Sb": 38.0, "Se": 47.0}, "method": "A learned potential (a NEP) cooled 6 melts of about 100 atoms (starting temperature 1200 K) at 0.7 K/ps, under 0.3 GPa, and another, PET-MAD, annealed them. r²SCAN+rVV10 then relaxed each glass's atoms and volume at 0 K. The melts were cooled under a load, which was chosen to bring six trial glasses near their measured densities. So fast a quench leaves more disorder than a real glass has, and the composition may really crystallise or unmix. VASP then calculated the cells in r²SCAN+rVV10 at one k-point, without spin. A cell counts as relaxed if no force is over 0.15 eV/Å. A learned potential proposes how the ions follow a strain or a field, and directions in which it slides are pinned. That can leave one cell's modulus a fifth too high. The moduli are Voigt's averages, an upper bound. Neighbours are counted within 0.4 Å of the sum of their covalent radii but not across four-membered rings, and their means are over the atoms. The mean bond length averages each kind of bond's median. The formation energy is from the elements' crystals and molecules, whose runs had their own cutoff and k-meshes, with no correction. The electrons' responses are plain r²SCAN's. The spectrum is of independent electrons on a finer mesh, with the empty bands raised by HSE06's shift. Tauc's line is fitted where α is 100,000 to 400,000 per cm. The index is at 1550 nm, from that spectrum alone. The index leaves out the defects' absorption, below the Tauc gap or under 0.25 eV in r²SCAN. A nearly gapless cell's index can be a fifth from the others'.", "check_against_measurements": {"summary": "Against measurements on chalcogenide films and glasses, this method's mean error, and its root-mean-square error in a change, were: density 3% low and 4% (32 cases, and 1 with no value); Young's modulus 14% low and 20% (32 cases); index 7% high and 11% (18 cases); dielectric constant κ 4% high and 24% (8 cases, and 2 with no value); Tauc gap 22% low and 29% (27 cases). Over amorphous materials of all sorts, they were 1% high and 2% for 50 bond lengths, and 1% high and 13% for 53 coordination numbers. Between like materials the Tauc gap did no better than predicting no change. There were too few cases to judge dielectric constant κ. No formation energy or thermal conductivity was compared.", "properties": {"density": {"bar": "met", "least_change_taken_as_resolved": "10%"}, "Young's modulus": {"bar": "missed, with an error in a change of 20%, against a bar of 13% and 44% for predicting no change", "least_change_taken_as_resolved": "22%"}, "refractive index": {"bar": "missed, with an error in a change of 11%, against a bar of 3.5% and 22% for predicting no change", "least_change_taken_as_resolved": "13%"}, "mean bond length": {"bar": "missed, with an error in a change of 2.7% among films, against a bar of 2% and 22% for predicting no change", "least_change_taken_as_resolved": "4%"}, "mean coordination number": {"bar": "missed, with an error in a change of 13% (15% among films), against a bar of 10% and 69% for predicting no change", "least_change_taken_as_resolved": "17%"}}, "failed": {"Tauc gap, between like materials": "an error in a change of 29%, against a bar of 9% and 24% for predicting no change"}}, "remarks": ["Tauc's line is fitted to the cells' mean r²SCAN spectrum of independent electrons, raised by that much, where α is 100,000 to 400,000 cm⁻¹."], "density_g_per_cm3": {"mean": 5.251, "standard_error": 0.021, "cells": 6}, "youngs_modulus_gpa": {"mean": 20.751, "standard_error": 0.539, "cells": 6}, "refractive_index": {"mean": 3.64, "standard_error": 0.054, "cells": 4}, "static_dielectric_constant": {"mean": 27.235, "standard_error": 1.742, "cells": 4}, "tauc_gap_ev": {"mean": 1.099, "standard_error": 0.045, "cells": 4}, "mean_coordination": {"mean": 2.63, "standard_error": 0.015, "cells": 6}, "mean_bond_length_angstrom": {"mean": 2.64, "standard_error": 0.002, "cells": 6}, "formation_energy_ev_per_atom": {"mean": -0.105, "standard_error": 0.002, "cells": 6}, "reuss_lower_bound_on_youngs_modulus_gpa": 17.442, "neighbours": {"As": {"As": {"number": 1.222, "median_distance_angstrom": 2.483}, "Sb": {"number": 1.356, "median_distance_angstrom": 2.708}, "Se": {"number": 0.511, "median_distance_angstrom": 2.412}}, "Sb": {"As": {"number": 0.535, "median_distance_angstrom": 2.708}, "Sb": {"number": 0.263, "median_distance_angstrom": 2.954}, "Se": {"number": 2.351, "median_distance_angstrom": 2.643}}, "Se": {"As": {"number": 0.163, "median_distance_angstrom": 2.412}, "Sb": {"number": 1.901, "median_distance_angstrom": 2.643}}}, "spectrum": {"note": "Near and below the gap it includes the defect states that so fast a quench leaves.", "photon_energy_ev": [0.1, 0.6, 1.1, 1.6, 2.1, 2.6, 3.1, 3.6, 4.1], "epsilon_2": [0.0, 0.26, 0.786, 4.413, 9.437, 13.74, 15.416, 15.104, 13.991]}, "notes_on_the_results": {"remarks": ["HSE06's highest filled and lowest empty levels at Γ, which may be a defect's, lie 1.37, 0.66, 0.86, 1.22 eV apart in the cells. It puts the six levels on each side of the gap 0.35 eV further apart, on average, than r²SCAN does.", "The cells' own indices are 3.633, 3.791, 3.573, 3.558, and those cells' mean density is 5.240 g/cm³."]}, "run_times": ["melt and quench on a learned NEP in LAMMPS, and an anneal on PET-MAD-S 1.6, 6 runs (98 to 102 atoms): 772 to 1,103 s each on 4 vCPUs (AMD EPYC, Intel Xeon).", "r²SCAN+rVV10 relaxation in VASP, 6 runs (98 to 102 atoms): 483 to 1,266 s each on 16 vCPUs (AMD EPYC, Intel Xeon).", "r²SCAN response to a field in VASP, 4 runs (98 to 102 atoms): 2,138 to 6,138 s each on 16 vCPUs (AMD EPYC).", "r²SCAN+rVV10 force constants in VASP, 4 runs (98 to 102 atoms): 521 to 818 s each on 16 vCPUs (AMD EPYC).", "r²SCAN+rVV10 elastic constants in VASP, 6 runs (98 to 102 atoms): 775 to 1,458 s each on 16 vCPUs (AMD EPYC).", "HSE06 levels in VASP, 4 runs (98 to 102 atoms): 206 to 224 s each on 16 vCPUs (AMD EPYC).", "r²SCAN optical spectrum in VASP, 4 runs (98 to 102 atoms): 557 to 622 s each on 16 vCPUs (AMD EPYC)."]}